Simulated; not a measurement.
{"formula": "Rb2KInBr4", "space_group": "P2/m", "property": "effective masses", "method": {"name": "r²SCAN+rVV10 without spin–orbit coupling or phonons, as the bare bands' conductivity masses, averaged over each edge's carriers at 300 K", "program": "The DFT code and BoltzTraP2 26.3.1", "known_error": "We have no test on bands as narrow as its holes', whose masses depend strongly on the functional, and whose real carriers often hop as small polarons, while in our tests the electrons' masses of 12 semiconductors were 8% off HSE06's."}, "notes": ["A carrier's mass is the harmonic mean over directions.", "The distance to the next band is the least at one k-point, among the states within 0.1 eV of the edge.", "Spin–orbit coupling on its heavy atoms can change the masses markedly.", "Coordinates of k are in the reciprocal axes of the conventional cell.", "The remaining notes are on the crystal's structure and ground state.", "The gap of a halide in r²SCAN+rVV10 is typically 25 to 35% too narrow, by our tests."], "values": {"electron_mass_mₑ": 0.63, "electron_masses_by_direction_mₑ": {"along b": 0.41, "at 13° from the normal to the ab plane": 0.62, "at 13° from a": 1.5}, "electron_density_of_states_mass_mₑ": 0.69, "effective_density_of_conduction_states_at_300_K_per_cm3": 1.5e+19, "conduction_bottom_at": "zone-boundary point k = (0.5, 0, 0)", "distance_to_the_next_conduction_band_eV": 0.75, "hole_mass_mₑ": 4.2, "hole_masses_by_direction_mₑ": {"along c": 2.9, "along b": 4.2, "normal to the bc plane": 7.8}, "hole_density_of_states_mass_mₑ": 5.9, "effective_density_of_valence_states_at_300_K_per_cm3": 3.6e+20, "valence_top_at": "zone-boundary point k = (0.5, 0.5, 0)", "distance_to_the_next_valence_band_eV": 1.48}, "structure": {"cell": {"a": 8.177, "b": 4.74, "c": 8.237, "beta": 109.44}, "sites": [["Rb", "1a", 0, 0, 0], ["Rb", "1f", 0, 0.5, 0.5], ["K", "1e", 0.5, 0.5, 0], ["In", "1g", 0.5, 0, 0.5], ["Br", "2m", 0.2621, 0, 0.7558], ["Br", "2n", 0.2604, 0.5, 0.251]], "relaxed_in": "r²SCAN+rVV10", "starting_structure": "a calculated one from the Alexandria database"}, "ground_state": {"method": "r²SCAN+rVV10", "program": "dft", "energy_above_hull_meV_per_atom": 31, "magnetic_order": "none"}, "run_times": {"this_property": ["r²SCAN+rVV10 single point with band energies (8 atoms, 32 k-points, bands at 52 k-points): 11 s on 4 vCPUs (Intel Xeon).", "r²SCAN+rVV10 single point with band energies, 5 runs (8 atoms, 32 k-points): from 7 s (bands at 129 k-points) to 11 s (bands at 320 k-points) on 16 vCPUs (Intel Xeon), summing to 50 s.", "BoltzTraP2, band interpolation and Boltzmann transport (8 atoms, 2 bands, 673 irreducible k-points): 18 s on 4 vCPUs (Intel Xeon).", "Together these used 15 vCPU-minutes."]}}